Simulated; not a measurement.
{"formula": "Ta5Cu4Si4", "space_group": "I4/m", "property": "plasma frequency and Fermi velocity", "method": {"name": "r²SCAN", "program": "The DFT code and BoltzTraP2 26.3.1", "known_error": "In our tests on 28 metals, its plasma frequencies missed the measured ones by 13% in the median and were mostly too high, most of all in the magnets Fe and FeSn, at 1.7 and 2.6 times the measured."}, "notes": ["BoltzTraP2 interpolated the bands from 527 irreducible k-points. The sums over the Fermi surface are at 300 K, without spin–orbit coupling. The plasma frequency is Drude's, unscreened. All electrons are taken to have one mean free path λ, which isn't calculated. Correlations that make electrons heavier are left out."], "structure": {"cell": {"a": 10.111, "c": 3.593}, "sites": [["Ta", "2a", 0, 0, 0], ["Ta", "8h", 0.3044, 0.3707, 0], ["Cu", "8h", 0.104, 0.5817, 0], ["Si", "8h", 0.0589, 0.2532, 0]], "relaxed_in": "r²SCAN", "starting_structure": "a calculated one, made by putting other elements into a structure from the Materials Project or the Crystallography Open Database and relaxing it with the learned potential PET-OMat"}, "values": {"plasma_frequency_eV": 2.65, "rms_fermi_velocity_1e5_m_per_s": 3.91, "resistivity_times_mean_free_path_1e-16_ohm_m2": 28.4, "lowest_plasma_frequency_eV": 2.48, "highest_plasma_frequency_eV": 2.97, "resistivity_times_mean_free_path_along_best_axis_1e-16_ohm_m2": 23.5, "resistivity_times_mean_free_path_along_worst_axis_1e-16_ohm_m2": 31.7}, "ground_state": {"method": "r²SCAN", "program": "dft", "energy_above_hull_meV_per_atom": 0, "magnetic_order": "none"}, "notes_on_the_results": {"notes": ["The plasma frequency is 2.48 eV in the ab plane and 2.97 along c, with a root mean square of 2.65. On their own k-mesh, these sums have 0.25 states per eV and atom at the Fermi level.", "The resistivity times λ is 31.7 × 10⁻¹⁶ Ω m² in the ab plane and 23.5 along c, with a harmonic mean of 28.4."]}, "run_times": {"this_property": ["r²SCAN single point with band energies, 5 runs (13 atoms, 324 k-points): from 9 s (bands at 96 k-points) to 26 s (bands at 320 k-points) on 16 vCPUs (AMD EPYC), summing to 95 s.", "BoltzTraP2, band interpolation and Boltzmann transport, 3 runs (13 atoms, 5 bands): from 4 s (96 irreducible k-points) to 5 s (527 irreducible k-points) on 4 vCPUs (AMD EPYC), summing to 13 s.", "Together these used 26 vCPU-minutes."]}}